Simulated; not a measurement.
{"series": "Guests put into the same voids of amorphous Ir₄₅Ta₅₅, in which only the guest changes", "guest": "Ge", "host": "amorphous Ir₄₅Ta₅₅", "what": "One extra Ge atom, put in turn into each cell's roomiest void and the roomiest that lies 4.5 Å or more from that, and the lowest way that was found out of the place in which it comes to rest. That can be the site of a host atom, which it has pushed away. These are single hops, often uphill or with neighbours moving too, and not a path across the film.", "method": "Plane-wave PAW DFT in our DFT code, in neutral cells at the host's own lattice, with a Gaussian smearing of 0.1 eV and no vibrational terms. r²SCAN relaxed the atoms to about 0.025 eV/Å, and ran climbing-image elastic bands to 0.06, at the one k-point (¼, ¼, ¼) and without the program's default test that a top has only one unstable direction. Its energies are single points with a search for lower electronic states, on a shifted 2×2×2 mesh, with a smooth cutoff centred on 570 eV, and are extrapolated to no smearing. PBEsol and RPBE have the same structures, scaled to the host's volume in that functional, with no relaxation or search of their own, so a very low barrier can come out negative. They start from r²SCAN's state, or for a foreign guest from V to Ni afresh, with a moment on it.", "search": "The learned potential PET-MAD-S 1.6 let the guest fall, up to six times, to any lower state that it found within 2 Å or behind a barrier under 0.3 eV. It then pulled it in up to 16 directions until it rested in a well 2 Å or more away, and relaxed up to six of those paths. r²SCAN ran up to four of the lowest. From r²SCAN's start, another learned potential then made bands to up to 32 points around the guest, and r²SCAN ran up to three of the lowest. Where r²SCAN met a lower start, both searches proposed again from there, for up to six rounds in all. r²SCAN's lowest band from the last start that moves the guest 1.8 Å or more is given, with any that ends in a well preferred.", "definitions": "The solution energy is the cell's with the guest, less the host's and that of an atom of the guest's element. Where the host relaxed to a lower state once the guest was taken out, that state is the reference (host_settled_by_eV). The barrier is the path's top over its start, and the top over the element is the sum of those two. Any settling of the glass along the path counts in its top and end. An element's reference is its crystal, relaxed in each functional: diamond-type Ge. A rate is (kT/h) exp(−barrier/kT), with that prefactor assumed, for a guest that is already at the start. It ignores the hop back, and so is no rate of diffusion. Neighbours lie within 0.45 Å of the sum of the two covalent radii. Charges and volumes are Bader's, and are null where the program warned of unstable basins at or beside the guest, and for Be, whose charges proved erratic. Moments are Hirshfeld's, and in a host that is otherwise no magnet a small one on the cell alone may be an artefact. atoms_near lists those within 3.6 Å of the guest, by their x, y and z from it in Å. band is at the one k-point, and gives each image's distance of the guest from its start in Å, and its energy in eV. Of the other bands, an unfinished one was usually stopped as too high, so its top is no saddle, and one to no well ends under 0.05 eV below its top. band's_warnings are the program's own codes. estimated_change_at_a_relaxed_volume_eV comes from the pressures and the bulk modulus, and isn't included in any value.", "lab_check": "This missed its check. In 16 scored cases in glasses of metals alone, the main method's mean barrier was on average 48% from the measured activation energy of diffusion (Hahn et al., 1987; Dörner and Mehrer, 1991; Sharma et al., 1994; Faupel et al., 2003; Rigoni et al., 2024), and too low in all, where our mark was 20%. So these single hops' barriers and rates shouldn't be taken for those of long-range diffusion. Changes between guests in one glass were off by a mean of 0.18 eV, or 65% of their measured size, and 8 of the 8 over 0.3 eV had the right sign. Ag's mean barrier in CuZr was 32% over a doubtful measurement that we had set aside beforehand. No solution energy was checked.", "known_errors": "Sites differ, so in nitrides and carbides a case's mean solution energy has a standard error of about 0.24 eV (34% of its typical size), and its mean barrier one of 0.23 eV (18%). In other hosts those are 0.16 eV (26%) and 0.18 eV (16%). A missed path leaves a barrier too high, and a missed site leaves a solution energy too high and usually its barrier too low. A settling of the glass that no run exposed counts as binding, and leaves a solution energy too low. The later rounds of the search lowered the first round's top by over 0.1 eV in 161 of 791 voids. In 5% of hops the motion across the top is chiefly the host's, so the barrier of the guest's own step may differ. In 15 cases, a search twice as hard from another seed moved 90 solution energies by a mean of 0.24 eV (31% of their mean size): 22 down and 14 up by over 0.1 eV, and at worst by 2.0. It moved 88 barriers by a mean of 0.29 eV (22% of their mean size): 22 down and 24 up by over 0.1 eV, and at worst by 2.5. It moved those 15 cases' mean barriers by a mean of 0.16 eV (12% of their mean size). Going from the one k-point to the mesh moved 1309 barriers of voids and vacancies by a mean of 0.05 eV (5% of their mean size), and a 3×3×3 mesh then moved 16 voids' barriers by a mean of 0.02 eV (1% of their mean size). VASP's r²SCAN, on the same structures, differed from 23 barriers by a mean of 0.005 eV (0.5% of their mean size). The test of a top's order left 13 voids' barriers unchanged, 12 of them in metallic glasses. Three more, in trial cells of nitrides, gave no comparison, as the repeat found a lower start. No larger cell was tried.", "the_host": {"cells": "3 periodic cells with no surface, chosen from four or five for a low energy and no strong Bragg peak, though so small a cell can be partly ordered or demixed. Learned potentials quenched them from the melt (NEP89, under 1 GPa, at about 40 and 100 K/ps; PET-MAD-S 1.6 at about 70 K/ps). The learned PET-MAD-S 1.6 annealed each briefly and kept whichever of 630 or more local disturbances, swaps of unlike atoms among them, lowered it, and r²SCAN relaxed it to about zero stress. Such a glass can still settle further, and a deposited film can be more porous, less pure or crystalline.", "atoms_in_a_cell": {"Ir": 45, "Ta": 55}, "in_r²SCAN_without_spin": {"density_g_cm3": 18.39, "one_cell's_rough_bulk_modulus_GPa": 260, "states_at_the_Fermi_level_per_eV_and_atom": 0.63, "mean_Bader_charges_e": {"Ir": -1.43, "Ta": 1.17}}}, "over_the_voids": {"solution_energy_eV": {"count": 6, "mean": {"r²SCAN": -0.11, "PBEsol": -0.39, "RPBE": -0.07}, "r²SCAN's_range": [-0.8], "r²SCAN's_standard_error": 0.25, "methods'_agreement_beyond_0.05_eV": {"on_each_member's_sign": {"agree": 6, "disagree": 0}, "on_each_pair's_order": {"agree": 14, "disagree": 0, "too_close_to_tell": 1}}}, "barrier_eV": {"count": 6, "mean": {"r²SCAN": 1.23, "PBEsol": 1.13, "RPBE": 1.14}, "r²SCAN's_range": [0.74, 1.85], "r²SCAN's_standard_error": 0.16, "methods'_agreement_beyond_0.05_eV": {"on_each_member's_sign": {"agree": 6, "disagree": 0}, "on_each_pair's_order": {"agree": 13, "disagree": 2}}}, "top_over_the_element_eV": {"count": 6, "mean": {"r²SCAN": 1.13, "PBEsol": 0.74, "RPBE": 1.06}, "r²SCAN's_range": [0.51], "r²SCAN's_standard_error": 0.26, "methods'_agreement_beyond_0.05_eV": {"on_each_member's_sign": {"agree": 5, "disagree": 1}, "on_each_pair's_order": {"agree": 12, "disagree": 2, "too_close_to_tell": 1}}}}, "voids": [{"cell": 1, "took_the_site_of_a_host_atom": "Ir", "solution_energy_eV": {"r²SCAN": 0.38, "PBEsol": 0.14, "RPBE": 0.42}, "barrier_eV": {"r²SCAN": 0.74, "PBEsol": 0.58, "RPBE": 0.67}, "top_over_the_element_eV": {"r²SCAN": 1.12, "PBEsol": 0.72, "RPBE": 1.1}, "end_over_start_eV": {"r²SCAN": 0.14, "PBEsol": -0.04, "RPBE": 0.12}, "log10_of_the_hop's_rate_per_s": {"100 °C": {"r²SCAN": 2.8, "PBEsol": 5.0, "RPBE": 3.8, "spread": 2.2}, "400 °C": {"r²SCAN": 7.6, "PBEsol": 8.8, "RPBE": 8.1, "spread": 1.2}}, "in_r²SCAN": {"start's_distance_from_the_void_Å": 1.5, "at_the_start": {"neighbours": {"Ir": {"count": 1, "shortest_Å": 2.47, "mean_Å": 2.47}, "Ta": {"count": 9, "shortest_Å": 2.53, "mean_Å": 2.87}}, "charge_e": -0.78, "volume_Å³": 17.4, "moment_μB": 0.0, "atoms_near": "Ir -0.24 1.82 -1.66; Ta 0.29 -0.02 2.51; Ta -0.32 -1.73 -1.93; Ta -1.80 -2.08 0.63; Ta 2.04 0.19 -2.01; Ta -2.41 0.01 -1.63; Ta 2.72 0.55 0.99; Ta -0.81 2.72 0.87; Ta -2.79 0.60 1.19; Ta 0.94 -2.97 0.44; Ta 1.88 2.86 -0.31; Ir 3.04 -1.80 -0.63"}, "host_atoms_displaced_over_1_Å_at_the_start": {"Ir": 1}, "rise_in_the_cell's_pressure_on_insertion_GPa": 2.01, "estimated_change_at_a_relaxed_volume_eV": {"solution_energy": -0.09, "barrier": 0.02}, "at_the_top": {"neighbours": {"Ir": {"count": 3, "shortest_Å": 2.46, "mean_Å": 2.63}, "Ta": {"count": 6, "shortest_Å": 2.55, "mean_Å": 2.75}}, "charge_e": -0.63, "volume_Å³": 16.2, "moment_μB": 0.0}, "moving_most_across_the_top": "Ta, 2.7 Å from the guest", "at_the_end": {"neighbours": {"Ir": {"count": 3, "shortest_Å": 2.47, "mean_Å": 2.59}, "Ta": {"count": 6, "shortest_Å": 2.61, "mean_Å": 2.8}}, "charge_e": -0.54, "volume_Å³": 16.1, "moment_μB": 0.0}, "jump_Å": 2.16, "neighbours_left_behind": 5, "other_atoms_that_moved_over_1_Å": ["Ir 1.9", "Ta 1.7"], "band": [[0.0, 0.0], [0.3, 0.14], [0.8, 0.36], [1.1, 0.51], [1.4, 0.57], [1.7, 0.65], [1.9, 0.47], [2.0, 0.17], [2.2, 0.07]], "other_bands'_tops_eV": ["0.65", "1.49 (unfinished)", "2.18 (unfinished)"], "moved_with_spin": false, "rise_in_the_cell's_pressure_from_start_to_top_GPa": -0.3}}, {"cell": 1, "solution_energy_eV": {"r²SCAN": -0.26, "PBEsol": -0.51, "RPBE": -0.18}, "barrier_eV": {"r²SCAN": 1.22, "PBEsol": 1.33, "RPBE": 1.17}, "top_over_the_element_eV": {"r²SCAN": 0.95, "PBEsol": 0.82, "RPBE": 0.99}, "end_over_start_eV": {"r²SCAN": 0.79, "PBEsol": 0.99}, "log10_of_the_hop's_rate_per_s": {"100 °C": {"r²SCAN": -3.5, "PBEsol": -5.1, "RPBE": -2.9, "spread": 2.2}, "400 °C": {"r²SCAN": 4.0, "PBEsol": 3.2, "RPBE": 4.4, "spread": 1.2}}, "in_r²SCAN": {"start's_distance_from_the_void_Å": 1.0, "at_the_start": {"neighbours": {"Ir": {"count": 3, "shortest_Å": 2.67, "mean_Å": 2.79}, "Ta": {"count": 7, "shortest_Å": 2.45, "mean_Å": 2.74}}, "charge_e": -0.7, "volume_Å³": 15.6, "moment_μB": 0.0, "atoms_near": "Ta 1.37 0.74 -1.90; Ta 0.21 0.33 2.55; Ta -2.40 -0.35 0.89; Ta -0.06 -2.51 0.86; Ir 0.96 2.43 0.57; Ir 0.14 -1.86 -1.93; Ta -1.76 0.18 -2.19; Ta 2.67 0.58 0.76; Ir -1.00 2.56 -1.21; Ir -1.53 2.14 1.62; Ta 2.52 -1.86 -0.79; Ir -2.30 -2.19 -0.96"}, "host_atoms_displaced_over_1_Å_at_the_start": {}, "rise_in_the_cell's_pressure_on_insertion_GPa": 1.68, "estimated_change_at_a_relaxed_volume_eV": {"solution_energy": -0.06, "barrier": -0.05}, "at_the_top": {"neighbours": {"Ir": {"count": 2, "shortest_Å": 2.97, "mean_Å": 3.02}, "Ta": {"count": 7, "shortest_Å": 2.39, "mean_Å": 2.73}}, "charge_e": -0.85, "volume_Å³": 17.1, "moment_μB": 0.0, "atoms_near": "Ta -1.33 -1.98 -0.11; Ta 1.86 1.62 -0.12; Ta -0.81 1.45 1.85; Ta 1.58 -1.16 -1.60; Ta 0.16 1.47 -2.41; Ir -0.90 -0.94 -2.67; Ir 0.04 -1.80 2.47; Ta 2.46 -1.37 1.50; Ta -3.17 0.58 0.02; Ir 1.51 0.65 2.81; Ir -0.01 3.28 -0.17; Ir -2.52 -0.91 2.14"}, "moving_most_across_the_top": "the guest", "at_the_end": {"neighbours": {"Ir": {"count": 2, "shortest_Å": 2.47, "mean_Å": 2.52}, "Ta": {"count": 5, "shortest_Å": 2.45, "mean_Å": 2.53}}, "charge_e": -0.78, "volume_Å³": 15.9, "moment_μB": 0.0}, "jump_Å": 2.46, "neighbours_left_behind": 6, "other_atoms_that_moved_over_1_Å": [], "band": [[0.0, 0.0], [0.5, 0.22], [1.0, 0.85], [1.5, 1.19], [1.9, 1.03], [2.2, 0.8], [2.5, 0.68]], "other_bands'_tops_eV": ["1.19", "1.73 (unfinished)", "2.04 (unfinished)", "2.23 (unfinished)"], "moved_with_spin": false, "rise_in_the_cell's_pressure_from_start_to_top_GPa": 0.66}}, {"cell": 2, "solution_energy_eV": {"r²SCAN": -0.8, "PBEsol": -1.08, "RPBE": -0.73}, "barrier_eV": {"r²SCAN": 1.85, "PBEsol": 1.82, "RPBE": 1.71}, "top_over_the_element_eV": {"r²SCAN": 1.06, "PBEsol": 0.74, "RPBE": 0.98}, "end_over_start_eV": {"r²SCAN": 1.5, "PBEsol": 1.59, "RPBE": 1.43}, "log10_of_the_hop's_rate_per_s": {"100 °C": {"r²SCAN": -12.1, "PBEsol": -11.7, "RPBE": -10.2, "spread": 1.9}, "400 °C": {"r²SCAN": -0.7, "PBEsol": -0.5, "RPBE": 0.4, "spread": 1.1}}, "in_r²SCAN": {"start's_distance_from_the_void_Å": 0.3, "at_the_start": {"neighbours": {"Ir": {"count": 5, "shortest_Å": 2.49, "mean_Å": 2.62}, "Ta": {"count": 6, "shortest_Å": 2.6, "mean_Å": 2.86}}, "charge_e": -0.12, "volume_Å³": 14.2, "moment_μB": 0.0, "atoms_near": "Ir 1.29 2.12 0.13; Ir -0.29 -1.10 2.27; Ir 2.42 -0.40 0.73; Ta -0.53 -0.55 -2.49; Ir -1.70 -2.02 -0.09; Ta -2.27 0.48 1.47; Ir -2.65 0.39 -1.03; Ta 0.91 -2.67 0.56; Ta 2.17 0.35 -1.88; Ta -1.01 2.56 -0.96; Ta 0.90 1.16 2.77"}, "host_atoms_displaced_over_1_Å_at_the_start": {}, "rise_in_the_cell's_pressure_on_insertion_GPa": 1.61, "estimated_change_at_a_relaxed_volume_eV": {"solution_energy": -0.04, "barrier": -0.04}, "at_the_top": {"neighbours": {"Ir": {"count": 4, "shortest_Å": 2.41, "mean_Å": 2.68}, "Ta": {"count": 4, "shortest_Å": 2.46, "mean_Å": 2.61}}, "charge_e": -0.23, "volume_Å³": 14.7, "moment_μB": 0.0, "atoms_near": "Ir 2.20 0.45 -0.88; Ta -1.82 -1.53 0.63; Ta -0.14 1.24 -2.18; Ir -0.66 0.77 2.37; Ta 1.65 -0.57 1.98; Ir -1.72 -1.04 -1.88; Ta -0.02 2.76 0.58; Ir -2.47 1.64 0.37; Ir 0.37 -2.73 1.37"}, "moving_most_across_the_top": "the guest", "at_the_end": {"neighbours": {"Ir": {"count": 2, "shortest_Å": 2.37, "mean_Å": 2.39}, "Ta": {"count": 5, "shortest_Å": 2.5, "mean_Å": 2.6}}, "charge_e": -0.61, "volume_Å³": 15.2, "moment_μB": 0.0}, "jump_Å": 2.7, "neighbours_left_behind": 7, "other_atoms_that_moved_over_1_Å": [], "band": [[0.0, 0.0], [0.4, 0.44], [1.1, 1.62], [2.0, 1.82], [2.4, 1.76], [2.7, 1.62], [2.7, 1.6], [2.7, 1.52], [2.7, 1.56]], "band's_warnings": ["neb_end_point"], "other_bands'_tops_eV": ["1.87", "2.65 (unfinished)", "2.77 (unfinished)", "2.87 (unfinished)", "2.96 (unfinished)"], "proposed_paths_that_gave_no_band": 1, "moved_with_spin": false, "rise_in_the_cell's_pressure_from_start_to_top_GPa": 0.52}}, {"cell": 2, "took_the_site_of_a_host_atom": "Ta", "barrier_eV": {"PBEsol": 1.58, "RPBE": 1.51}, "end_over_start_eV": {"RPBE": 1.44}, "log10_of_the_hop's_rate_per_s": {"100 °C": {"r²SCAN": -7.6, "PBEsol": -8.4, "RPBE": -7.6, "spread": 0.8}, "400 °C": {"r²SCAN": 1.8, "PBEsol": 1.3, "RPBE": 1.8, "spread": 0.5}}, "in_r²SCAN": {"start's_distance_from_the_void_Å": 1.9, "at_the_start": {"neighbours": {"Ir": {"count": 5, "shortest_Å": 2.44, "mean_Å": 2.68}, "Ta": {"count": 6, "shortest_Å": 2.76, "mean_Å": 2.96}}, "charge_e": 0.08, "volume_Å³": 14.1, "moment_μB": 0.0, "atoms_near": "Ir -1.31 -1.92 -0.76; Ir -0.29 0.12 2.56; Ir 0.40 1.63 -1.99; Ir 1.54 -2.24 -0.21; Ta 1.67 2.12 0.59; Ta 2.24 -0.57 1.69; Ta 2.62 0.08 -1.22; Ta -2.82 0.65 -0.73; Ir -0.96 2.87 -0.17; Ta -0.12 -2.58 1.68; Ta -1.08 -0.05 -3.00; Ir -2.71 -0.58 1.61"}, "host_atoms_displaced_over_1_Å_at_the_start": {"Ir": 1, "Ta": 2}, "rise_in_the_cell's_pressure_on_insertion_GPa": 2.49, "estimated_change_at_a_relaxed_volume_eV": {"solution_energy": -0.11, "barrier": -0.04}, "at_the_top": {"neighbours": {"Ir": {"count": 5, "shortest_Å": 2.39, "mean_Å": 2.6}, "Ta": {"count": 3, "shortest_Å": 2.56, "mean_Å": 2.66}}, "charge_e": -0.13, "volume_Å³": 14.3, "moment_μB": 0.0, "atoms_near": "Ir -0.35 -0.36 -2.34; Ir 0.39 2.31 0.54; Ir -2.16 0.93 0.65; Ta 0.91 -2.38 0.26; Ta -0.21 -0.48 2.64; Ta 2.60 0.63 0.56; Ir 2.26 -0.96 -1.45; Ir -1.78 -2.30 0.25; Ta -1.93 2.07 -1.96"}, "moving_most_across_the_top": "Ir, 2.4 Å from the guest", "at_the_end": {"neighbours": {"Ir": {"count": 5, "shortest_Å": 2.39, "mean_Å": 2.61}, "Ta": {"count": 4, "shortest_Å": 2.6, "mean_Å": 2.86}}, "charge_e": -0.11, "volume_Å³": 14.4, "moment_μB": 0.0}, "jump_Å": 2.06, "neighbours_left_behind": 5, "other_atoms_that_moved_over_1_Å": ["Ta 1.3", "Ir 1.1"], "band": [[0.0, 0.0], [0.1, 0.05], [0.4, 0.33], [0.5, 0.49], [0.4, 0.35], [0.9, 1.21], [1.6, 1.21], [1.7, 1.43], [2.0, 1.6], [2.1, 1.48]], "band's_warnings": ["neb_end_point"], "other_bands'_tops_eV": ["1.60", "3.12 (unfinished)", "3.48 (unfinished)"], "moved_with_spin": false, "rise_in_the_cell's_pressure_from_start_to_top_GPa": 0.4}}, {"cell": 3, "solution_energy_eV": {"r²SCAN": -0.21, "PBEsol": -0.56, "RPBE": -0.2}, "barrier_eV": {"r²SCAN": 0.99, "PBEsol": 0.96, "RPBE": 0.95}, "top_over_the_element_eV": {"r²SCAN": 0.78, "PBEsol": 0.4, "RPBE": 0.75}, "end_over_start_eV": {"r²SCAN": 0.65, "PBEsol": 0.61, "RPBE": 0.64}, "log10_of_the_hop's_rate_per_s": {"100 °C": {"r²SCAN": -0.5, "PBEsol": -0.1, "RPBE": 0.1, "spread": 0.6}, "400 °C": {"r²SCAN": 5.7, "PBEsol": 6.0, "RPBE": 6.0, "spread": 0.3}}, "in_r²SCAN": {"start's_distance_from_the_void_Å": 0.6, "at_the_start": {"neighbours": {"Ir": {"count": 4, "shortest_Å": 2.47, "mean_Å": 2.57}, "Ta": {"count": 5, "shortest_Å": 2.62, "mean_Å": 2.84}}, "charge_e": -0.18, "volume_Å³": 14.9, "moment_μB": 0.0, "atoms_near": "Ir -1.99 1.44 -0.26; Ir 1.24 -2.15 -0.13; Ir -0.17 -0.87 -2.42; Ta 2.42 0.66 0.76; Ir 0.71 -0.38 2.61; Ta 0.39 2.80 -0.13; Ta -1.31 1.24 2.26; Ta -2.45 -1.25 -0.91; Ta -1.11 -2.07 1.76; Ta 2.56 -0.78 -2.02"}, "host_atoms_displaced_over_1_Å_at_the_start": {"Ir": 2}, "rise_in_the_cell's_pressure_on_insertion_GPa": 2.12, "estimated_change_at_a_relaxed_volume_eV": {"solution_energy": -0.09, "barrier": 0.02}, "at_the_top": {"neighbours": {"Ir": {"count": 4, "shortest_Å": 2.43, "mean_Å": 2.52}, "Ta": {"count": 4, "shortest_Å": 2.57, "mean_Å": 2.75}}, "charge_e": -0.12, "volume_Å³": 14.0, "moment_μB": 0.0, "atoms_near": "Ir -0.36 -2.39 -0.20; Ir 2.45 0.50 0.25; Ir -1.82 -0.26 1.74; Ta 0.42 1.47 2.06; Ir -1.87 1.79 -0.22; Ta 1.29 -0.17 -2.29; Ta -2.55 -0.70 -1.05; Ta 0.45 2.73 -0.98; Ir -0.95 1.20 -2.78; Ir -0.96 -1.66 -2.73; Ta 2.48 -2.28 -0.01; Ta 1.90 -0.93 2.64"}, "moving_most_across_the_top": "Ir, 5.9 Å from the guest", "at_the_end": {"neighbours": {"Ir": {"count": 4, "shortest_Å": 2.44, "mean_Å": 2.51}, "Ta": {"count": 6, "shortest_Å": 2.62, "mean_Å": 2.88}}, "charge_e": -0.15, "volume_Å³": 13.7, "moment_μB": 0.0}, "jump_Å": 2.62, "neighbours_left_behind": 5, "other_atoms_that_moved_over_1_Å": ["Ta 1.2"], "band": [[0.0, 0.0], [0.5, 0.15], [1.3, 0.45], [1.9, 0.77], [2.4, 0.91], [2.6, 0.99], [2.7, 0.85], [2.7, 0.82], [2.6, 0.63]], "other_bands'_tops_eV": ["1.29 (unfinished)", "1.47 (unfinished)", "2.83 (unfinished)", "3.43 (unfinished)"], "moved_with_spin": false, "rise_in_the_cell's_pressure_from_start_to_top_GPa": -0.2}}, {"cell": 3, "doubts": ["Some of these results are doubtful; see the notes after them."], "solution_energy_eV": {"r²SCAN": -0.58, "PBEsol": -0.8, "RPBE": -0.47}, "barrier_eV": {"r²SCAN": 1.09, "PBEsol": 0.48, "RPBE": 0.8}, "top_over_the_element_eV": {"r²SCAN": 0.51, "PBEsol": -0.31, "RPBE": 0.33}, "end_over_start_eV": {"r²SCAN": 1.1, "PBEsol": 0.57, "RPBE": 0.84}, "log10_of_the_hop's_rate_per_s": {"100 °C": {"r²SCAN": -1.8, "PBEsol": 6.3, "RPBE": 2.1, "spread": 8.1}, "400 °C": {"r²SCAN": 5.0, "PBEsol": 9.5, "RPBE": 7.2, "spread": 4.5}}, "in_r²SCAN": {"start's_distance_from_the_void_Å": 0.3, "at_the_start": {"neighbours": {"Ir": {"count": 4, "shortest_Å": 2.39, "mean_Å": 2.5}, "Ta": {"count": 5, "shortest_Å": 2.66, "mean_Å": 2.71}}, "charge_e": -0.22, "volume_Å³": 13.6, "moment_μB": 0.0, "atoms_near": "Ir 0.82 -1.97 1.07; Ir -1.75 1.58 0.59; Ir -1.47 -1.80 -1.01; Ir 1.54 0.63 -2.04; Ta -1.31 1.18 -1.98; Ta 0.88 2.54 -0.29; Ta 2.59 0.25 0.75; Ta 0.18 0.71 2.63; Ta 1.14 -1.87 -1.70; Ta -1.96 -2.55 1.51"}, "host_atoms_displaced_over_1_Å_at_the_start": {}, "rise_in_the_cell's_pressure_on_insertion_GPa": 1.88, "estimated_change_at_a_relaxed_volume_eV": {"solution_energy": -0.07, "barrier": 0.06}, "at_the_top": {"neighbours": {"Ir": {"count": 4, "shortest_Å": 2.39, "mean_Å": 2.59}, "Ta": {"count": 4, "shortest_Å": 2.56, "mean_Å": 2.81}}, "charge_e": -0.07, "volume_Å³": 14.1, "moment_μB": 0.0}, "moving_most_across_the_top": "the guest", "at_the_end": {"neighbours": {"Ir": {"count": 5, "shortest_Å": 2.42, "mean_Å": 2.6}, "Ta": {"count": 4, "shortest_Å": 2.51, "mean_Å": 2.78}}, "charge_e": -0.11, "volume_Å³": 13.7, "moment_μB": 0.0}, "jump_Å": 2.22, "neighbours_left_behind": 4, "other_atoms_that_moved_over_1_Å": ["Ta 1.6", "Ir 1.4", "Ir 1.1", "Ir 1.1", "Ta 1.0"], "band": [[0.0, 0.0], [0.5, 0.38], [0.6, 0.49], [0.7, 0.62], [1.2, 0.96], [1.9, 1.15], [2.2, 1.09]], "other_bands'_tops_eV": ["1.23", "1.49 (unfinished)", "1.49 (unfinished)", "1.93 (unfinished)", "2.47 (unfinished)"], "moved_with_spin": false, "rise_in_the_cell's_pressure_from_start_to_top_GPa": -1.3}, "notes_on_the_results": {"doubts": ["The end lies under 0.05 eV below the top, on the band or in the single points, so the guest may fall straight back."]}}], "run_times": ["a search for paths on the learned potential PET-MAD-S 1.6 (101 atoms): 3,793 s on 16 vCPUs (AMD EPYC).", "r²SCAN relaxations and elastic bands in our DFT code, for a guest in a void, 12 runs (101 atoms): 56 to 182 s each on one H100.", "searches for saddles and their ends with a learned potential, and not DFT, 6 runs (101 atoms): 38 to 131 s each on one shared H100.", "searches for lower electronic states, and single points in r²SCAN, PBEsol and RPBE, in our DFT code, 7 runs (100 to 101 atoms): 60 to 211 s each on one H100.", "r²SCAN relaxation of an element's crystal in our DFT code (2 atoms): 10 s on 8 vCPUs (AMD EPYC 9755).", "PBEsol relaxation of an element's crystal in our DFT code (2 atoms): 7 s on 8 vCPUs (AMD EPYC 9755).", "RPBE relaxation of an element's crystal in our DFT code (2 atoms): 11 s on 8 vCPUs (AMD EPYC 9755).", "searches for lower electronic states, and single points in r²SCAN, PBEsol and RPBE, in our DFT code, 2 runs (100 atoms): 58 to 59 s each on one H200."]}